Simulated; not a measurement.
{"formula": "BaCaV2O7", "space_group": "Pnma", "property": "band gap under pressure", "method": {"name": "r²SCAN, from cells of slightly less and more volume with the shape and atoms relaxed, at 0 K", "program": "dft", "known_error": "In our tests of r²SCAN on nine mostly stiff crystals without moments, the gap's dE/d ln V was on average 1.0 eV from the measured one and its dE/dP 7 meV per GPa, though a soft crystal's error per GPa can be many times that."}, "notes": ["The remaining notes are on the crystal's structure and ground state.", "In our tests on thirteen oxides of pentavalent V, the gap in r²SCAN was from 13% narrower than the measured one to 30% wider, and more often wider."], "caution": "Some of these results are doubtful; see the notes after them.", "values": {"gap_slope_with_pressure_meV_per_GPa": 2.1, "gap_slope_with_log_volume_eV": -0.11, "least_direct_gap_slope_with_log_volume_eV": -0.24, "hydrostatic_bulk_modulus_GPa": 54.0}, "structure": {"cell": {"a": 15.481, "b": 5.786, "c": 7.418}, "sites": [["Ba", "4c", 0.2131, 0.25, 0.1376], ["Ca", "4c", 0.4463, 0.25, 0.3854], ["V", "4c", 0.1436, 0.25, 0.6615], ["V", "4c", 0.441, 0.25, 0.8051], ["O", "4c", 0.0369, 0.25, 0.559], ["O", "4c", 0.2237, 0.25, 0.5135], ["O", "4c", 0.3522, 0.25, 0.9261], ["O", "8d", 0.0587, 0.5197, 0.1596], ["O", "8d", 0.1545, 0.0164, 0.7969]], "relaxed_in": "r²SCAN", "starting_structure": "a calculated one from the Materials Project"}, "ground_state": {"method": "r²SCAN", "program": "dft", "energy_above_hull_meV_per_atom": 0, "band_gap_eV": 3.63, "magnetic_order": "none"}, "notes_on_the_results": {"notes": ["With 2% less and more volume (steps of 0.02 in ln V), and the shape and atoms relaxed, the pressure changes by +1.14 and −1.02 GPa, which is a bulk modulus of 54.0 GPa. Each 1% of volume changes a by 0.26%, b by 0.24% and c by 0.50%.", "The r²SCAN gap changes by +2 meV when squeezed and by −2 meV when stretched, so dE/d ln V is −0.11 eV and dE/dP is 2.1 meV per GPa.", "The least direct gap changes by +5 meV when squeezed and by −5 meV when stretched, so its dE/d ln V is −0.24 eV and its dE/dP is 4.5 meV per GPa.", "A slope of under 1 eV in the volume is within the method's error, so even its sign is unsure."]}, "run_times": {"this_property": ["r²SCAN relaxation in a fixed cell, 8 runs (44 atoms, 60 k-points): from 38 s (2 steps) to 75 s (6 steps) on 16 vCPUs (AMD EPYC), summing to 7.2 min.", "r²SCAN single point with band energies, 3 runs (44 atoms, 18 k-points): from 23 s (bands at 28 k-points) to 30 s (bands at 30 k-points) on 16 vCPUs (AMD EPYC), summing to 79 s.", "Together these used 2.3 vCPU-hours."]}}